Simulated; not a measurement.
{"formula": "C12H6N2O4Pb", "space_group": "Pmn2_1", "property": "infrared spectrum", "method": {"name": "r²SCAN+rVV10, from the harmonic vibrations at Γ and the Born charges, with the response to a field in r²SCAN", "program": "dft", "known_error": "In our tests of r²SCAN on 200 measured infrared and Raman lines of 41 crystals, half of the frequencies were within 1.6% and nine in ten within 7%, soft ones worst, but no intensity was compared with a measurement."}, "notes": ["By symmetry, the optical modes are 37A2, seen in Raman spectra alone; and 37A1 + 36B1 + 37B2, seen in both Raman and infrared spectra.", "Only a few kinds of bond are examined in naming a mode's motion, so it may also stretch others.", "The lines are at their harmonic, transverse frequencies. Stability away from Γ wasn't calculated. Intensities are areas, averaged over directions and for a mole of the formula as it's written. A relative one has the largest as 100, and is null where symmetry forbids the line. Brackets give the direction of the field that is absorbed. Only the main shares of the kinetic energy are given.", "Harmonic stretches of bonds to H lie several per cent above the real ones.", "r²SCAN can greatly overstate the polar distortion of a salt of Pb or Bi, and the frequencies and the static permittivity may then be well off.", "The values leave out spin–orbit coupling.", "The remaining notes are on the crystal's structure and ground state.", "The gap in r²SCAN+rVV10 is typically 20 to 30% too narrow, by our tests."], "caution": "Some of these results are doubtful; see the notes after them.", "structure": {"cell": {"a": 14.695, "b": 3.862, "c": 9.051}, "sites": [["Pb", "2a", 0, 0.3403, -0.0239], ["C", "4b", 0.0501, 0.1659, 0.3469], ["C", "4b", 0.0999, 1.03, 0.4644], ["C", "4b", 0.164, 0.6849, 0.8513], ["C", "4b", 0.181, 0.3622, 0.2344], ["C", "4b", 0.1933, 0.0681, 0.4646], ["C", "4b", 0.2358, 0.2419, 0.3492], ["O", "4b", 0.1196, 0.805, 0.9626], ["O", "4b", 0.1298, 0.501, 0.7532], ["N", "4b", 0.0912, 0.3227, 0.2318], ["H", "4b", 0.0676, 0.9009, 0.5565], ["H", "4b", 0.2108, 0.5017, 0.1426], ["H", "4b", 0.2332, -0.0284, 0.5559]], "relaxed_in": "r²SCAN+rVV10", "starting_structure": "a measured one from the Crystallography Open Database"}, "values": {"infrared_active_lines": 110, "strongest_line_cm-1": 1340, "its_intensity_km_per_mol": 2398, "total_intensity_km_per_mol": 7219, "highest_polar_longitudinal_frequency_cm-1": 3231, "lines": [{"frequency_cm-1": 36, "symmetry": "A2", "relative_intensity": null, "raman_active": true, "kinetic_energy": "C 49%, O 26%, Pb 20%"}, {"frequency_cm-1": 36, "symmetry": "A1 (∥ c)", "relative_intensity": 0, "raman_active": true, "kinetic_energy": "Pb 80%"}, {"frequency_cm-1": 53, "symmetry": "B2 (∥ b)", "relative_intensity": 0, "raman_active": true, "kinetic_energy": "Pb 79%"}, {"frequency_cm-1": 65, "symmetry": "B1 (∥ a)", "relative_intensity": 0, "raman_active": true, "kinetic_energy": "C 61%, O 27%", "motion": "turns C₁₂H₆O₄N₂ groups"}, {"frequency_cm-1": 71, "symmetry": "B2 (∥ b)", "relative_intensity": 0, "raman_active": true, "kinetic_energy": "Pb 48%, C 42%"}, {"frequency_cm-1": 76, "symmetry": "A1 (∥ c)", "relative_intensity": 0, "raman_active": true, "kinetic_energy": "C 76%", "motion": "shifts C₁₂H₆O₄N₂ groups"}, {"frequency_cm-1": 79, "symmetry": "A2", "relative_intensity": null, "raman_active": true, "kinetic_energy": "C 43%, Pb 32%, O 18%"}, {"frequency_cm-1": 83, "symmetry": "A1 (∥ c)", "relative_intensity": 3, "raman_active": true, "kinetic_energy": "Pb 48%, C 28%, O 20%"}, {"frequency_cm-1": 90, "symmetry": "B2 (∥ b)", "relative_intensity": 4, "raman_active": true, "kinetic_energy": "O 59%, C 21%, Pb 16%", "motion": "bends C₁₂H₆O₄N₂ groups"}, {"frequency_cm-1": 91, "symmetry": "A2", "relative_intensity": null, "raman_active": true, "kinetic_energy": "O 67%, C 28%", "motion": "turns C₁₂H₆O₄N₂ groups"}, {"frequency_cm-1": 97, "symmetry": "A1 (∥ c)", "relative_intensity": 0, "raman_active": true, "kinetic_energy": "O 64%, C 23%"}, {"frequency_cm-1": 98, "symmetry": "A2", "relative_intensity": null, "raman_active": true, "kinetic_energy": "C 47%, O 38%", "motion": "bends C₁₂H₆O₄N₂ groups"}, {"frequency_cm-1": 100, "symmetry": "B1 (∥ a)", "relative_intensity": 0, "raman_active": true, "kinetic_energy": "O 64%, C 31%", "motion": "bends C₁₂H₆O₄N₂ groups"}, {"frequency_cm-1": 109, "symmetry": "B1 (∥ a)", "relative_intensity": 0, "raman_active": true, "kinetic_energy": "C 50%, O 38%", "motion": "turns C₁₂H₆O₄N₂ groups"}, {"frequency_cm-1": 118, "symmetry": "A1 (∥ c)", "relative_intensity": 1, "raman_active": true, "kinetic_energy": "C 40%, N 23%, O 19%", "motion": "turns C₁₂H₆O₄N₂ groups"}, {"frequency_cm-1": 121, "symmetry": "B1 (∥ a)", "relative_intensity": 6, "raman_active": true, "kinetic_energy": "Pb 40%, C 30%, O 23%"}, {"frequency_cm-1": 122, "symmetry": "B2 (∥ b)", "relative_intensity": 0, "raman_active": true, "kinetic_energy": "O 71%, C 24%"}, {"frequency_cm-1": 126, "symmetry": "A2", "relative_intensity": null, "raman_active": true, "kinetic_energy": "Pb 46%, C 33%"}, {"frequency_cm-1": 136, "symmetry": "B2 (∥ b)", "relative_intensity": 0, "raman_active": true, "kinetic_energy": "C 66%", "motion": "shifts C₁₂H₆O₄N₂ groups"}, {"frequency_cm-1": 140, "symmetry": "A2", "relative_intensity": null, "raman_active": true, "kinetic_energy": "C 56%, N 33%", "motion": "bends C₁₂H₆O₄N₂ groups"}, {"frequency_cm-1": 153, "symmetry": "A1 (∥ c)", "relative_intensity": 0, "raman_active": true, "kinetic_energy": "O 77%, C 17%", "motion": "bends C₁₂H₆O₄N₂ groups"}, {"frequency_cm-1": 154, "symmetry": "B1 (∥ a)", "relative_intensity": 0, "raman_active": true, "kinetic_energy": "C 42%, O 27%, N 21%", "motion": "bends C₁₂H₆O₄N₂ groups"}, {"frequency_cm-1": 155, "symmetry": "B2 (∥ b)", "relative_intensity": 3, "raman_active": true, "kinetic_energy": "O 79%", "motion": "bends C₁₂H₆O₄N₂ groups"}, {"frequency_cm-1": 163, "symmetry": "A1 (∥ c)", "relative_intensity": 0, "raman_active": true, "kinetic_energy": "O 40%, C 37%, N 16%", "motion": "bends C₁₂H₆O₄N₂ groups"}, {"frequency_cm-1": 183, "symmetry": "B2 (∥ b)", "relative_intensity": 0, "raman_active": true, "kinetic_energy": "C 48%, N 33%"}, {"frequency_cm-1": 198, "symmetry": "B1 (∥ a)", "relative_intensity": 0, "raman_active": true, "kinetic_energy": "O 58%, C 24%, N 15%", "motion": "bends C₁₂H₆O₄N₂ groups"}, {"frequency_cm-1": 198, "symmetry": "A2", "relative_intensity": null, "raman_active": true, "kinetic_energy": "O 77%, C 20%", "motion": "bends C₁₂H₆O₄N₂ groups"}, {"frequency_cm-1": 221, "symmetry": "A2", "relative_intensity": null, "raman_active": true, "kinetic_energy": "O 59%, C 32%", "motion": "bends C₁₂H₆O₄N₂ groups"}, {"frequency_cm-1": 224, "symmetry": "B2 (∥ b)", "relative_intensity": 3, "raman_active": true, "kinetic_energy": "C 72%, O 19%", "motion": "bends C₁₂H₆O₄N₂ groups"}, {"frequency_cm-1": 234, "symmetry": "B1 (∥ a)", "relative_intensity": 0, "raman_active": true, "kinetic_energy": "O 56%, C 34%", "motion": "bends C₁₂H₆O₄N₂ groups"}, {"frequency_cm-1": 235, "symmetry": "A1 (∥ c)", "relative_intensity": 0, "raman_active": true, "kinetic_energy": "C 77%, O 17%", "motion": "bends C₁₂H₆O₄N₂ groups"}, {"frequency_cm-1": 251, "symmetry": "A1 (∥ c)", "relative_intensity": 0, "raman_active": true, "kinetic_energy": "O 47%, C 45%", "motion": "bends C₁₂H₆O₄N₂ groups"}, {"frequency_cm-1": 255, "symmetry": "B2 (∥ b)", "relative_intensity": 0, "raman_active": true, "kinetic_energy": "C 47%, O 43%", "motion": "bends C₁₂H₆O₄N₂ groups"}, {"frequency_cm-1": 294, "symmetry": "B2 (∥ b)", "relative_intensity": 0, "raman_active": true, "kinetic_energy": "O 43%, C 42%", "motion": "bends C₁₂H₆O₄N₂ groups"}, {"frequency_cm-1": 299, "symmetry": "A1 (∥ c)", "relative_intensity": 0, "raman_active": true, "kinetic_energy": "C 43%, O 41%", "motion": "bends C₁₂H₆O₄N₂ groups"}, {"frequency_cm-1": 305, "symmetry": "A2", "relative_intensity": null, "raman_active": true, "kinetic_energy": "C 67%", "motion": "bends C₁₂H₆O₄N₂ groups"}, {"frequency_cm-1": 306, "symmetry": "B1 (∥ a)", "relative_intensity": 0, "raman_active": true, "kinetic_energy": "C 65%", "motion": "bends C₁₂H₆O₄N₂ groups"}, {"frequency_cm-1": 401, "symmetry": "A2", "relative_intensity": null, "raman_active": true, "kinetic_energy": "C 42%, N 28%, O 17%", "motion": "bends C₁₂H₆O₄N₂ groups"}, {"frequency_cm-1": 402, "symmetry": "B1 (∥ a)", "relative_intensity": 7, "raman_active": true, "kinetic_energy": "O 50%, C 37%", "motion": "bends C₁₂H₆O₄N₂ groups"}, {"frequency_cm-1": 408, "symmetry": "A2", "relative_intensity": null, "raman_active": true, "kinetic_energy": "C 39%, O 38%, N 17%", "motion": "bends C₁₂H₆O₄N₂ groups"}, {"frequency_cm-1": 408, "symmetry": "A1 (∥ c)", "relative_intensity": 0, "raman_active": true, "kinetic_energy": "C 52%, H 24%, N 24%", "motion": "bends C₁₂H₆O₄N₂ groups"}, {"frequency_cm-1": 423, "symmetry": "B1 (∥ a)", "relative_intensity": 0, "raman_active": true, "kinetic_energy": "C 55%, N 25%, H 17%", "motion": "bends C₁₂H₆O₄N₂ groups"}, {"frequency_cm-1": 434, "symmetry": "B2 (∥ b)", "relative_intensity": 0, "raman_active": true, "kinetic_energy": "C 62%, H 24%", "motion": "bends C₁₂H₆O₄N₂ groups"}, {"frequency_cm-1": 446, "symmetry": "B1 (∥ a)", "relative_intensity": 0, "raman_active": true, "kinetic_energy": "C 46%, O 26%, N 21%", "motion": "bends C₁₂H₆O₄N₂ groups"}, {"frequency_cm-1": 447, "symmetry": "A2", "relative_intensity": null, "raman_active": true, "kinetic_energy": "C 48%, N 23%, O 23%", "motion": "bends C₁₂H₆O₄N₂ groups"}, {"frequency_cm-1": 454, "symmetry": "B2 (∥ b)", "relative_intensity": 0, "raman_active": true, "kinetic_energy": "C 68%, H 16%", "motion": "bends C₁₂H₆O₄N₂ groups"}, {"frequency_cm-1": 473, "symmetry": "A1 (∥ c)", "relative_intensity": 0, "raman_active": true, "kinetic_energy": "C 75%", "motion": "bends C₁₂H₆O₄N₂ groups"}, {"frequency_cm-1": 524, "symmetry": "B2 (∥ b)", "relative_intensity": 0, "raman_active": true, "kinetic_energy": "C 47%, O 46%", "motion": "bends C₁₂H₆O₄N₂ groups"}, {"frequency_cm-1": 527, "symmetry": "A1 (∥ c)", "relative_intensity": 0, "raman_active": true, "kinetic_energy": "C 49%, O 44%", "motion": "bends C₁₂H₆O₄N₂ groups"}, {"frequency_cm-1": 538, "symmetry": "B1 (∥ a)", "relative_intensity": 0, "raman_active": true, "kinetic_energy": "C 46%, O 33%", "motion": "bends C₁₂H₆O₄N₂ groups"}, {"frequency_cm-1": 540, "symmetry": "A1 (∥ c)", "relative_intensity": 0, "raman_active": true, "kinetic_energy": "C 43%, O 39%", "motion": "bends C₁₂H₆O₄N₂ groups"}, {"frequency_cm-1": 541, "symmetry": "B2 (∥ b)", "relative_intensity": 0, "raman_active": true, "kinetic_energy": "C 44%, O 37%, N 16%", "motion": "bends C₁₂H₆O₄N₂ groups"}, {"frequency_cm-1": 543, "symmetry": "A2", "relative_intensity": null, "raman_active": true, "kinetic_energy": "C 44%, O 38%", "motion": "bends C₁₂H₆O₄N₂ groups"}, {"frequency_cm-1": 549, "symmetry": "B1 (∥ a)", "relative_intensity": 0, "raman_active": true, "kinetic_energy": "C 63%, H 30%", "motion": "bends C₁₂H₆O₄N₂ groups"}, {"frequency_cm-1": 580, "symmetry": "A2", "relative_intensity": null, "raman_active": true, "kinetic_energy": "C 73%, H 24%", "motion": "bends C₁₂H₆O₄N₂ groups"}, {"frequency_cm-1": 650, "symmetry": "A2", "relative_intensity": null, "raman_active": true, "kinetic_energy": "C 70%, N 25%", "motion": "bends C₁₂H₆O₄N₂ groups"}, {"frequency_cm-1": 657, "symmetry": "B1 (∥ a)", "relative_intensity": 0, "raman_active": true, "kinetic_energy": "C 69%, N 26%", "motion": "bends C₁₂H₆O₄N₂ groups"}, {"frequency_cm-1": 665, "symmetry": "A1 (∥ c)", "relative_intensity": 0, "raman_active": true, "kinetic_energy": "C 65%, N 30%", "motion": "bends C₁₂H₆O₄N₂ groups"}, {"frequency_cm-1": 670, "symmetry": "B2 (∥ b)", "relative_intensity": 0, "raman_active": true, "kinetic_energy": "C 66%, N 29%", "motion": "bends C₁₂H₆O₄N₂ groups"}, {"frequency_cm-1": 708, "symmetry": "B1 (∥ a)", "relative_intensity": 2, "raman_active": true, "kinetic_energy": "C 65%, O 24%", "motion": "bends C₁₂H₆O₄N₂ groups"}, {"frequency_cm-1": 711, "symmetry": "A2", "relative_intensity": null, "raman_active": true, "kinetic_energy": "C 63%, O 26%", "motion": "bends C₁₂H₆O₄N₂ groups"}, {"frequency_cm-1": 742, "symmetry": "B2 (∥ b)", "relative_intensity": 0, "raman_active": true, "kinetic_energy": "C 68%, N 21%", "motion": "bends C₁₂H₆O₄N₂ groups"}, {"frequency_cm-1": 744, "symmetry": "A1 (∥ c)", "relative_intensity": 0, "raman_active": true, "kinetic_energy": "C 70%, N 18%", "motion": "bends C₁₂H₆O₄N₂ groups"}, {"frequency_cm-1": 744, "symmetry": "A2", "relative_intensity": null, "raman_active": true, "kinetic_energy": "C 60%, H 23%", "motion": "bends C₁₂H₆O₄N₂ groups"}, {"frequency_cm-1": 748, "symmetry": "B1 (∥ a)", "relative_intensity": 0, "raman_active": true, "kinetic_energy": "C 61%, H 21%", "motion": "bends C₁₂H₆O₄N₂ groups"}, {"frequency_cm-1": 772, "symmetry": "B2 (∥ b)", "relative_intensity": 0, "raman_active": true, "kinetic_energy": "C 58%, O 28%", "motion": "bends C₁₂H₆O₄N₂ groups"}, {"frequency_cm-1": 773, "symmetry": "A1 (∥ c)", "relative_intensity": 0, "raman_active": true, "kinetic_energy": "C 55%, O 32%", "motion": "bends C₁₂H₆O₄N₂ groups"}, {"frequency_cm-1": 783, "symmetry": "B2 (∥ b)", "relative_intensity": 7, "raman_active": true, "kinetic_energy": "C 61%, H 24%", "motion": "bends C₁₂H₆O₄N₂ groups"}, {"frequency_cm-1": 794, "symmetry": "A1 (∥ c)", "relative_intensity": 1, "raman_active": true, "kinetic_energy": "C 66%, H 21%", "motion": "bends C₁₂H₆O₄N₂ groups"}, {"frequency_cm-1": 820, "symmetry": "B1 (∥ a)", "relative_intensity": 1, "raman_active": true, "kinetic_energy": "C 78%", "motion": "bends C₁₂H₆O₄N₂ groups"}, {"frequency_cm-1": 824, "symmetry": "A2", "relative_intensity": null, "raman_active": true, "kinetic_energy": "C 80%", "motion": "bends C₁₂H₆O₄N₂ groups"}, {"frequency_cm-1": 847, "symmetry": "B1 (∥ a)", "relative_intensity": 10, "raman_active": true, "kinetic_energy": "O 45%, C 42%"}, {"frequency_cm-1": 851, "symmetry": "A2", "relative_intensity": null, "raman_active": true, "kinetic_energy": "O 45%, C 42%"}, {"frequency_cm-1": 867, "symmetry": "B2 (∥ b)", "relative_intensity": 0, "raman_active": true, "kinetic_energy": "C 48%, O 34%, N 15%", "motion": "stretches C–C symmetrically"}, {"frequency_cm-1": 867, "symmetry": "A1 (∥ c)", "relative_intensity": 0, "raman_active": true, "kinetic_energy": "C 51%, O 31%, N 15%", "motion": "stretches C–C symmetrically"}, {"frequency_cm-1": 877, "symmetry": "A2", "relative_intensity": null, "raman_active": true, "kinetic_energy": "H 50%, C 48%", "motion": "bends C₁₂H₆O₄N₂ groups"}, {"frequency_cm-1": 878, "symmetry": "A1 (∥ c)", "relative_intensity": 0, "raman_active": true, "kinetic_energy": "H 61%, C 37%", "motion": "bends C₁₂H₆O₄N₂ groups"}, {"frequency_cm-1": 879, "symmetry": "B1 (∥ a)", "relative_intensity": 0, "raman_active": true, "kinetic_energy": "C 52%, H 46%", "motion": "bends C₁₂H₆O₄N₂ groups"}, {"frequency_cm-1": 879, "symmetry": "B2 (∥ b)", "relative_intensity": 0, "raman_active": true, "kinetic_energy": "H 54%, C 44%", "motion": "bends C₁₂H₆O₄N₂ groups"}, {"frequency_cm-1": 977, "symmetry": "B1 (∥ a)", "relative_intensity": 0, "raman_active": true, "kinetic_energy": "H 66%, C 34%", "motion": "bends C₁₂H₆O₄N₂ groups"}, {"frequency_cm-1": 984, "symmetry": "B2 (∥ b)", "relative_intensity": 0, "raman_active": true, "kinetic_energy": "H 70%, C 30%", "motion": "bends C₁₂H₆O₄N₂ groups"}, {"frequency_cm-1": 986, "symmetry": "A2", "relative_intensity": null, "raman_active": true, "kinetic_energy": "H 68%, C 32%", "motion": "bends C₁₂H₆O₄N₂ groups"}, {"frequency_cm-1": 986, "symmetry": "A1 (∥ c)", "relative_intensity": 0, "raman_active": true, "kinetic_energy": "H 69%, C 30%", "motion": "bends C₁₂H₆O₄N₂ groups"}, {"frequency_cm-1": 1015, "symmetry": "A2", "relative_intensity": null, "raman_active": true, "kinetic_energy": "H 69%, C 30%", "motion": "bends C₁₂H₆O₄N₂ groups"}, {"frequency_cm-1": 1022, "symmetry": "A1 (∥ c)", "relative_intensity": 0, "raman_active": true, "kinetic_energy": "H 69%, C 28%", "motion": "bends C₁₂H₆O₄N₂ groups"}, {"frequency_cm-1": 1028, "symmetry": "B1 (∥ a)", "relative_intensity": 0, "raman_active": true, "kinetic_energy": "H 71%, C 28%", "motion": "bends C₁₂H₆O₄N₂ groups"}, {"frequency_cm-1": 1032, "symmetry": "B2 (∥ b)", "relative_intensity": 0, "raman_active": true, "kinetic_energy": "H 73%, C 26%", "motion": "bends C₁₂H₆O₄N₂ groups"}, {"frequency_cm-1": 1035, "symmetry": "A2", "relative_intensity": null, "raman_active": true, "kinetic_energy": "C 45%, H 33%, N 21%", "motion": "bends C₁₂H₆O₄N₂ groups"}, {"frequency_cm-1": 1038, "symmetry": "A1 (∥ c)", "relative_intensity": 3, "raman_active": true, "kinetic_energy": "C 47%, H 33%, N 19%", "motion": "bends C₁₂H₆O₄N₂ groups"}, {"frequency_cm-1": 1038, "symmetry": "B1 (∥ a)", "relative_intensity": 1, "raman_active": true, "kinetic_energy": "C 49%, H 29%, N 20%", "motion": "bends C₁₂H₆O₄N₂ groups"}, {"frequency_cm-1": 1044, "symmetry": "B2 (∥ b)", "relative_intensity": 0, "raman_active": true, "kinetic_energy": "C 49%, H 27%, N 22%", "motion": "bends C₁₂H₆O₄N₂ groups"}, {"frequency_cm-1": 1077, "symmetry": "B1 (∥ a)", "relative_intensity": 0, "raman_active": true, "kinetic_energy": "C 81%"}, {"frequency_cm-1": 1077, "symmetry": "A2", "relative_intensity": null, "raman_active": true, "kinetic_energy": "C 84%"}, {"frequency_cm-1": 1137, "symmetry": "A2", "relative_intensity": null, "raman_active": true, "kinetic_energy": "H 78%, C 18%", "motion": "bends C₁₂H₆O₄N₂ groups"}, {"frequency_cm-1": 1137, "symmetry": "A1 (∥ c)", "relative_intensity": 3, "raman_active": true, "kinetic_energy": "H 51%, C 33%"}, {"frequency_cm-1": 1144, "symmetry": "B2 (∥ b)", "relative_intensity": 0, "raman_active": true, "kinetic_energy": "H 53%, C 33%"}, {"frequency_cm-1": 1145, "symmetry": "B1 (∥ a)", "relative_intensity": 0, "raman_active": true, "kinetic_energy": "H 81%, C 17%", "motion": "bends C₁₂H₆O₄N₂ groups"}, {"frequency_cm-1": 1166, "symmetry": "B1 (∥ a)", "relative_intensity": 3, "raman_active": true, "kinetic_energy": "C 52%, H 24%, O 19%"}, {"frequency_cm-1": 1169, "symmetry": "A2", "relative_intensity": null, "raman_active": true, "kinetic_energy": "C 52%, H 28%, O 17%"}, {"frequency_cm-1": 1187, "symmetry": "B2 (∥ b)", "relative_intensity": 0, "raman_active": true, "kinetic_energy": "C 49%, H 40%"}, {"frequency_cm-1": 1194, "symmetry": "A1 (∥ c)", "relative_intensity": 0, "raman_active": true, "kinetic_energy": "C 49%, H 42%"}, {"frequency_cm-1": 1278, "symmetry": "A1 (∥ c)", "relative_intensity": 2, "raman_active": true, "kinetic_energy": "H 55%, C 38%", "motion": "bends C₁₂H₆O₄N₂ groups"}, {"frequency_cm-1": 1290, "symmetry": "B2 (∥ b)", "relative_intensity": 0, "raman_active": true, "kinetic_energy": "H 62%, C 35%", "motion": "bends C₁₂H₆O₄N₂ groups"}, {"frequency_cm-1": 1297, "symmetry": "B1 (∥ a)", "relative_intensity": 0, "raman_active": true, "kinetic_energy": "H 76%, C 17%", "motion": "bends C₁₂H₆O₄N₂ groups"}, {"frequency_cm-1": 1298, "symmetry": "A2", "relative_intensity": null, "raman_active": true, "kinetic_energy": "H 67%, C 19%", "motion": "bends C₁₂H₆O₄N₂ groups"}, {"frequency_cm-1": 1315, "symmetry": "B2 (∥ b)", "relative_intensity": 0, "raman_active": true, "kinetic_energy": "C 77%, H 19%"}, {"frequency_cm-1": 1317, "symmetry": "A1 (∥ c)", "relative_intensity": 0, "raman_active": true, "kinetic_energy": "C 74%, H 23%"}, {"frequency_cm-1": 1331, "symmetry": "B1 (∥ a)", "relative_intensity": 23, "raman_active": true, "kinetic_energy": "C 65%, N 23%"}, {"frequency_cm-1": 1335, "symmetry": "A2", "relative_intensity": null, "raman_active": true, "kinetic_energy": "C 73%, O 19%", "motion": "stretches C–O"}, {"frequency_cm-1": 1337, "symmetry": "A2", "relative_intensity": null, "raman_active": true, "kinetic_energy": "C 66%, N 18%"}, {"frequency_cm-1": 1340, "symmetry": "B1 (∥ a)", "relative_intensity": 100, "raman_active": true, "kinetic_energy": "C 77%, O 17%"}, {"frequency_cm-1": 1348, "symmetry": "A1 (∥ c)", "relative_intensity": 3, "raman_active": true, "kinetic_energy": "C 55%, N 24%"}, {"frequency_cm-1": 1354, "symmetry": "B2 (∥ b)", "relative_intensity": 0, "raman_active": true, "kinetic_energy": "C 59%, H 21%, N 19%"}, {"frequency_cm-1": 1369, "symmetry": "A1 (∥ c)", "relative_intensity": 5, "raman_active": true, "kinetic_energy": "C 66%, H 19%"}, {"frequency_cm-1": 1371, "symmetry": "B2 (∥ b)", "relative_intensity": 0, "raman_active": true, "kinetic_energy": "C 58%, N 17%"}, {"frequency_cm-1": 1395, "symmetry": "A1 (∥ c)", "relative_intensity": 5, "raman_active": true, "kinetic_energy": "C 61%, N 20%"}, {"frequency_cm-1": 1405, "symmetry": "B2 (∥ b)", "relative_intensity": 0, "raman_active": true, "kinetic_energy": "C 65%, O 16%"}, {"frequency_cm-1": 1414, "symmetry": "B1 (∥ a)", "relative_intensity": 4, "raman_active": true, "kinetic_energy": "C 74%", "motion": "stretches C–C"}, {"frequency_cm-1": 1415, "symmetry": "A2", "relative_intensity": null, "raman_active": true, "kinetic_energy": "C 73%", "motion": "stretches C–C"}, {"frequency_cm-1": 1485, "symmetry": "B1 (∥ a)", "relative_intensity": 2, "raman_active": true, "kinetic_energy": "C 57%, H 33%"}, {"frequency_cm-1": 1487, "symmetry": "A2", "relative_intensity": null, "raman_active": true, "kinetic_energy": "C 59%, H 33%"}, {"frequency_cm-1": 1503, "symmetry": "A1 (∥ c)", "relative_intensity": 0, "raman_active": true, "kinetic_energy": "C 73%, H 20%"}, {"frequency_cm-1": 1508, "symmetry": "B2 (∥ b)", "relative_intensity": 0, "raman_active": true, "kinetic_energy": "C 73%, H 20%"}, {"frequency_cm-1": 1571, "symmetry": "B1 (∥ a)", "relative_intensity": 1, "raman_active": true, "kinetic_energy": "C 72%, O 24%", "motion": "stretches C–O antisymmetrically"}, {"frequency_cm-1": 1571, "symmetry": "B2 (∥ b)", "relative_intensity": 4, "raman_active": true, "kinetic_energy": "C 74%, O 16%"}, {"frequency_cm-1": 1573, "symmetry": "A2", "relative_intensity": null, "raman_active": true, "kinetic_energy": "C 70%, O 27%", "motion": "stretches C–O antisymmetrically"}, {"frequency_cm-1": 1577, "symmetry": "A1 (∥ c)", "relative_intensity": 10, "raman_active": true, "kinetic_energy": "C 73%, O 16%"}, {"frequency_cm-1": 1606, "symmetry": "A1 (∥ c)", "relative_intensity": 30, "raman_active": true, "kinetic_energy": "C 79%"}, {"frequency_cm-1": 1607, "symmetry": "A2", "relative_intensity": null, "raman_active": true, "kinetic_energy": "C 86%", "motion": "stretches C–C"}, {"frequency_cm-1": 1610, "symmetry": "B1 (∥ a)", "relative_intensity": 4, "raman_active": true, "kinetic_energy": "C 84%", "motion": "stretches C–C"}, {"frequency_cm-1": 1612, "symmetry": "B2 (∥ b)", "relative_intensity": 5, "raman_active": true, "kinetic_energy": "C 80%"}, {"frequency_cm-1": 1619, "symmetry": "A1 (∥ c)", "relative_intensity": 8, "raman_active": true, "kinetic_energy": "C 84%", "motion": "stretches C–C antisymmetrically"}, {"frequency_cm-1": 1624, "symmetry": "B2 (∥ b)", "relative_intensity": 7, "raman_active": true, "kinetic_energy": "C 81%"}, {"frequency_cm-1": 1630, "symmetry": "B1 (∥ a)", "relative_intensity": 11, "raman_active": true, "kinetic_energy": "C 84%", "motion": "stretches C–C"}, {"frequency_cm-1": 1632, "symmetry": "A2", "relative_intensity": null, "raman_active": true, "kinetic_energy": "C 84%", "motion": "stretches C–C antisymmetrically"}, {"frequency_cm-1": 3190, "symmetry": "A2", "relative_intensity": null, "raman_active": true, "kinetic_energy": "H 92%", "motion": "stretches C–H"}, {"frequency_cm-1": 3191, "symmetry": "B1 (∥ a)", "relative_intensity": 0, "raman_active": true, "kinetic_energy": "H 92%", "motion": "stretches C–H"}, {"frequency_cm-1": 3191, "symmetry": "A1 (∥ c)", "relative_intensity": 0, "raman_active": true, "kinetic_energy": "H 92%", "motion": "stretches C–H"}, {"frequency_cm-1": 3191, "symmetry": "B2 (∥ b)", "relative_intensity": 0, "raman_active": true, "kinetic_energy": "H 92%", "motion": "stretches C–H"}, {"frequency_cm-1": 3197, "symmetry": "B1 (∥ a)", "relative_intensity": 0, "raman_active": true, "kinetic_energy": "H 92%", "motion": "stretches C–H"}, {"frequency_cm-1": 3197, "symmetry": "A2", "relative_intensity": null, "raman_active": true, "kinetic_energy": "H 92%", "motion": "stretches C–H"}, {"frequency_cm-1": 3215, "symmetry": "B2 (∥ b)", "relative_intensity": 0, "raman_active": true, "kinetic_energy": "H 92%", "motion": "stretches C–H"}, {"frequency_cm-1": 3215, "symmetry": "A1 (∥ c)", "relative_intensity": 0, "raman_active": true, "kinetic_energy": "H 92%", "motion": "stretches C–H"}, {"frequency_cm-1": 3231, "symmetry": "A2", "relative_intensity": null, "raman_active": true, "kinetic_energy": "H 92%", "motion": "stretches C–H"}, {"frequency_cm-1": 3231, "symmetry": "B1 (∥ a)", "relative_intensity": 0, "raman_active": true, "kinetic_energy": "H 92%", "motion": "stretches C–H"}, {"frequency_cm-1": 3231, "symmetry": "A1 (∥ c)", "relative_intensity": 0, "raman_active": true, "kinetic_energy": "H 92%", "motion": "stretches C–H"}, {"frequency_cm-1": 3231, "symmetry": "B2 (∥ b)", "relative_intensity": 0, "raman_active": true, "kinetic_energy": "H 92%", "motion": "stretches C–H"}]}, "ground_state": {"method": "r²SCAN+rVV10", "program": "dft", "energy_above_hull_meV_per_atom": 209, "magnetic_order": "none"}, "notes_on_the_results": {"notes": ["The Born charges, as means over directions and each element's atoms, are 3.37 for Pb, 0.34 for C, −1.69 for O, −0.76 for N and 0.14 for H. A line's dipole needn't follow from the mean Born charges, since their principal values run from 2.64 to 4.05 for Pb, from −1.10 to 3.69 for C, from −3.27 to −0.74 for O and from −1.22 to −0.34 for N.", "The lowest vibration at Γ, at 36 cm⁻¹, is too near zero to tell whether the crystal would distort.", "The remaining notes are on the crystal's structure and ground state.", "The crystal's relaxation moved far from the starting structure.", "Its volume ends 12% smaller and its cell's c ends 11% shorter than in the measured structure from which it began, which is beyond the usual error."]}, "run_times": {"this_property": ["r²SCAN+rVV10 finite-difference Γ-point phonons with their ground state (50 atoms, 36 k-points): 19 min on 16 vCPUs (Intel Xeon).", "r²SCAN DFPT permittivity and Born charges with their ground state (50 atoms, 36 k-points, further k-points of its own for the field's response): 92 s on 16 vCPUs (Intel Xeon).", "Together these used 5.4 vCPU-hours."]}}